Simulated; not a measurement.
{"formula": "In4Se3S2", "space_group": "C2/m", "property": "optical response and colour of a metal", "method": {"name": "r²SCAN+rVV10", "program": "dft", "known_error": "In our tests on 21 metals, its reflectance near 633 nm missed the measured one by 4 percentage points in the median, but by 19 to 28 in copper, TiN and AuAl₂, and in an earlier test by 38 in VN."}, "notes": ["The spectrum is that of independent particles, without local fields or spin–orbit coupling. The free electrons' damping isn't calculated, but taken as 0.1 eV. The transitions between bands are smeared by 0.1 eV, and their lifetimes, which would smooth peaks and dips, are left out.", "A reflectance is a flat surface's at normal incidence, and the colour is that of its mirror reflection in daylight. They and ε are means over polarisations. The film is free-standing and has that mean ε, and the sunlight is AM1.5G. The sphere is far smaller than the wavelength, and a value for a range is a mean over photon energy. The dip is the lowest clear local minimum from 390 to 750 nm, and its place is only rough.", "The lowest plasmon is taken as the first energy at which ε₁ rises through zero with an ε₂ under 2, or under 5 if that zero is sharp. The strongest peak of energy loss can lie far higher."], "values": {"unscreened_plasma_energy_of_free_electrons_eV": 3.79, "least_unscreened_plasma_energy_over_polarisations_eV": 2.45, "polarisation_of_plasmon_and_onset": "in the direction in which the crystal conducts best", "lowest_plasmon_eV": 1.69, "interband_onset_eV": null, "width_of_clear_window_above_plasmon_eV": 0.37, "reflectance_percent": {"450 nm": 31, "550 nm": 23, "633 nm": 15, "650 nm": 14}, "permittivity_at_633_nm": {"ε1": 4.2, "ε2": 2.1}, "dip_in_reflectance": {"wavelength_nm": 680, "reflectance_percent": 12}, "interband_ε2": {"0.5 eV": 17, "0.75 eV": 14, "1 eV": 8.6, "1.25 eV": 8.2, "1.5 eV": 3.9, "2 eV": 1.9, "3 eV": 7.6, "5 eV": 9.6}, "colour_CIELAB": {"L*": 54, "a*": -6, "b*": -13, "C*": 14}, "sunlight_absorbed_by_an_opaque_piece_percent": 59, "daylight_through_a_10_nm_film_percent": 68, "width_of_hyperbolic_range_eV": 0.0, "absorption_of_a_small_sphere_in_water_um2_per_um3": {"400 to 700 nm": 7.9, "700 to 1350 nm": 19}, "mean_interband_ε2_from_800_to_2500_nm": 10}, "structure": {"cell": {"a": 13.274, "b": 3.928, "c": 9.777, "beta": 120.74}, "sites": [["In", "4i", 0.2048, 0, 0.3177], ["In", "4i", 0.3992, 0, 0.1065], ["Se", "2a", 0, 0, 0], ["Se", "4i", 0.1943, 0, 0.7908], ["S", "4i", 0.3886, 0, 0.6093]], "relaxed_in": "r²SCAN+rVV10", "starting_structure": "a calculated one from the Alexandria database"}, "ground_state": {"method": "r²SCAN+rVV10", "program": "dft", "energy_above_hull_meV_per_atom": 57, "magnetic_order": "none"}, "notes_on_the_results": {"notes": ["The free electrons' plasma energy is 3.79 eV (4.9 along b, 3.7 at 9° from a and 2.4 nearly perpendicular to the ab plane). The plasmon is given for light polarised in the direction in which the crystal conducts best. With the transitions between bands, the lowest plasmon lies at 1.69 eV, where that polarisation's ε₁ rises through zero and ε₂, with the free electrons' part, is 1.1.", "Up to 8 eV, the mean ε₂ of the transitions between bands has a local peak of 13 at 4.0 eV. For light polarised in the direction in which the crystal conducts best, the ε₂ of the transitions between bands is already over 1 at 0.3 eV, the lowest energy that is looked at, so no onset is given. But it falls under 1 higher up. Counting only energies below 5 eV, it stays there longest from 1.46 eV, and that stretch ends at 2.06 eV. It stays under 1 from the plasmon up to 2.06 eV, which is a clear window of 0.37 eV.", "At 633 nm, depending on the polarisation, the reflectance runs from 11 to 20%, a contrast of 8 points by the unrounded values.", "Between 0.5 and 5 eV, a small sphere of it in water absorbs with its most prominent peak at 1.49 eV, where its cross-section for each volume is 48 μm² per μm³ and ε is −3.3 + 1.6i for the polarisation that absorbs most. The sphere's plasmon needs ε₁ near −3.5 and a small ε₂.", "From 4.76 eV to 5.64 eV, ε₁ is negative for one polarisation and positive for another, and that is the widest of several such stretches. But to count as hyperbolic it has to be larger in size than ε₂ in both, and no such range is 0.05 eV wide. Within that stretch it comes nearest at 5.21 eV, where ε is −1.4 + 9.9i along b and 1.5 + 11i at 53° from c."]}, "run_times": {"this_property": ["r²SCAN+rVV10 single point with independent-particle optics (9 atoms, 288 k-points, 62 empty bands): 14 min on 16 vCPUs (AMD EPYC)."]}}